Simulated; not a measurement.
{"formula": "Y2Co2O7", "space_group": "R-3", "property": "band gap", "method": {"name": "HSE06, without phonons or spin–orbit coupling", "program": "dft", "known_error": "In our tests on 44 magnetic insulators of 3d metals, HSE06 missed the measured gap, mostly an edge of absorption, by 0.7 eV on average, and was usually too wide."}, "notes": ["Coordinates of k are in the reciprocal axes of the conventional cell.", "The remaining notes are on the crystal's structure and ground state.", "r²SCAN+U can choose the wrong magnetic order, or give one to a crystal that really has none.", "With a U, an order of the d orbitals can distort a crystal far more than it really does."], "structure": {"cell": {"a": 6.96, "c": 16.989}, "sites": [["Y", "3a", 0, 0, 0], ["Y", "9d", 0.5, 0, 0.5], ["Co", "3b", 0, 0, 0.5], ["Co", "9e", 0.5, 0, 0], ["O", "6c", 0, 0, 0.1253], ["O", "18f", 0.0629, 0.5285, 0.359], ["O", "18f", 0.0632, 0.5331, 0.1092]], "relaxed_in": "r²SCAN+U (U = 2.3 eV on Co)", "starting_structure": "a calculated one from the Materials Project"}, "values": {"band_gap_eV": 1.97, "gap_type": "direct", "valence_top_at": "Γ", "conduction_bottom_at": "Γ", "least_direct_gap_eV": 1.97, "sizes_of_the_largest_moments_within_atomic_spheres_μB": {"Co": 1.08}}, "ground_state": {"method": "r²SCAN+U", "program": "dft", "energy_above_hull_meV_per_atom": 56, "band_gap_eV": 0.98, "magnetic_order": "ferrimagnetic"}, "notes_on_the_results": {"notes": ["Both edges belong to the spin of the negative moments.", "The valence bands are as high at the zone-boundary point k = (0, 0.5, 1), to within 0.01 eV.", "The remaining notes are on the crystal's structure and ground state.", "The crystal's structure is within 0.1 Å of space group Fd-3m.", "The crystal's relaxation began in space group Fd-3m with 22 atoms in the primitive cell, and didn't keep that symmetry.", "Its opposed Co moments are equal, as in an antiferromagnet, and it counts as ferrimagnetic only because no symmetry relates their sites."]}, "run_times": {"this_property": ["HSE06 single point with band energies (22 atoms, 3×3×3 k-mesh, bands at 9 k-points, spin-polarised): 95 s on 16 vCPUs (AMD EPYC)."]}}